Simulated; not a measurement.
{"formula": "RhPb", "space_group": "P6/mmm", "property": "surface energy and work function", "of": {"face": "(1 0 -1 1)", "termination": "half a plane of Rh, with Pb at 1.10 Å beneath it as cut"}, "method": {"name": "r²SCAN on a slab", "program": "dft", "known_error": "In our r²SCAN tests, work functions were 0.2 eV too low on average and up to 0.7 (37 faces of 16 crystals), and five elements' mean surface energies within 21% of measurement; compounds' are untested."}, "notes": ["The surface stress is rough: in our test on one face of a metal, it went from 0.8 to 1.9 N/m with the mesh and the thickness.", "The cut leaves half of one plane on each side, and a face that ends in a whole plane can have very different values.", "The cut breaks 21.1 Rh–Pb (2.77 to 2.85 Å), 5.3 Rh–Rh (2.85 Å) and 2.6 Pb–Pb (3.29 Å) bonds per nm², for the two new faces together.", "The slab is bare and stoichiometric. A learned potential (PET-OMat) chose its cut and starting positions, from which r²SCAN relaxed it, with its middle held. A reconstruction may have been missed, and no other thickness was tried.", "The values leave out spin–orbit coupling.", "The remaining notes are on the crystal's structure and ground state.", "A real form can lie above another if it is made at high pressure or temperature. DFT can also misrank two forms, as r²SCAN puts rutile above anatase, and hcp Co above bcc."], "caution": "The crystal's structure or ground state is in some doubt; see the notes after the results.", "values": {"surface_energy_J_per_m2": 1.1, "work_function_eV": 4.3, "tensile_surface_stress_averaged_over_directions_N_per_m": 0.9, "outer_atoms_move_out_from_slab_middle_A": {"Rh": -0.32}}, "structure": {"cell": {"a": 5.705, "c": 4.458}, "sites": [["Rh", "3f", 0.5, 0, 0], ["Pb", "1a", 0, 0, 0], ["Pb", "2d", "1/3", "2/3", 0.5]], "relaxed_in": "r²SCAN", "starting_structure": "a measured one from the Crystallography Open Database", "slab": {"atoms": 60, "thickness_A": 16.5, "surface_cell": {"a": 5.71, "b": 13.31, "gamma": 90.0}}}, "ground_state": {"method": "r²SCAN", "program": "dft", "energy_above_hull_meV_per_atom": 9, "magnetic_order": "none"}, "notes_on_the_results": {"notes": ["Another cut of this face gives 1.11 J/m², as the mean of its two sides.", "The remaining notes are on the crystal's structure and ground state.", "The crystal lies 9 meV per atom above another structure of this formula, one from our own calculations in space group P-62m."]}, "run_times": {"this_property": ["The learned potential PET-OMat, first guess at the structure, which DFT may not use (6 atoms): 8 s on 4 vCPUs (AMD EPYC).", "The learned potential PET-OMat, screening and relaxations of candidate slabs, 3 runs (at most 112 atoms): from 47 s (1 face) to 3.3 min (12 faces) on 16 vCPUs (AMD EPYC), summing to 5.2 min.", "r²SCAN relaxation in a fixed cell, 6 runs (cell with vacuum): from 13 s (18 atoms, 49 k-points, 4 steps) to 88 s (60 atoms, 21 k-points, 6 steps) on 16 vCPUs (AMD EPYC), summing to 4.5 min.", "r²SCAN single point, 4 runs: from 14 s (6 atoms, 1,500 k-points) to 51 s (6 atoms, 1,820 k-points) on 4 vCPUs (AMD EPYC), summing to 2.3 min.", "r²SCAN single point, 8 runs: from 20 s (12 atoms, 900 k-points) to 3.7 min (30 atoms, 100 k-points, cell with vacuum) on 16 vCPUs, summing to 8.8 min.", "Together these used 5.1 vCPU-hours.", "These runs were for 6 cuts of its faces together."]}}